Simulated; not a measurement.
{"formula": "La6As5Se", "space_group": "C2/m", "property": "optical response and colour of a metal", "method": {"name": "r²SCAN+rVV10", "program": "dft", "known_error": "In our tests on 21 metals, its reflectance near 633 nm missed the measured one by 4 percentage points in the median, but by 19 to 28 in copper, TiN and AuAl₂, and in an earlier test by 38 in VN."}, "notes": ["The spectrum is that of independent particles, without local fields or spin–orbit coupling. The free electrons' damping isn't calculated, but taken as 0.1 eV. The transitions between bands are smeared by 0.1 eV, and their lifetimes, which would smooth peaks and dips, are left out.", "A reflectance is a flat surface's at normal incidence, and the colour is that of its mirror reflection in daylight. They and ε are means over polarisations. The film is free-standing and has that mean ε, and the sunlight is AM1.5G. The sphere is far smaller than the wavelength, and a value for a range is a mean over photon energy.", "r²SCAN+rVV10 misplaces the f levels of La, so the transitions from or to them are unreliable.", "The lowest plasmon is taken as the first energy at which ε₁ rises through zero with an ε₂ under 2, or under 5 if that zero is sharp. The strongest peak of energy loss can lie far higher."], "structure": {"cell": {"a": 7.541, "b": 13.068, "c": 7.54, "beta": 109.47}, "sites": [["La", "4i", 0.2466, 0, 0.7529], ["La", "8j", 0.2469, 0.1689, 0.2474], ["As", "2a", 0, 0, 0], ["As", "4g", 0, 0.3345, 0], ["As", "4h", 0, 0.1669, 0.5], ["Se", "2d", 0, 0.5, 0.5]], "relaxed_in": "r²SCAN+rVV10", "starting_structure": "a calculated one from the Alexandria database"}, "values": {"unscreened_plasma_energy_of_free_electrons_eV": 2.86, "polarisation_of_plasmon_and_onset": "none, as they are those of the mean ε", "lowest_plasmon_eV": 0.87, "interband_onset_eV": null, "width_of_clear_window_above_plasmon_eV": 0.46, "reflectance_percent": {"450 nm": 30, "550 nm": 31, "633 nm": 33, "650 nm": 33}, "permittivity_at_633_nm": {"ε1": 9.5, "ε2": 7.6}, "interband_ε2": {"0.5 eV": 0.22, "0.75 eV": 0.08, "1 eV": 0.04, "1.25 eV": 0.31, "1.5 eV": 3.1, "2 eV": 7.7, "3 eV": 7.5, "5 eV": 7.9}, "colour_CIELAB": {"L*": 63, "a*": 2, "b*": 2, "C*": 3}, "sunlight_absorbed_by_an_opaque_piece_percent": 67, "daylight_through_a_10_nm_film_percent": 47, "width_of_hyperbolic_range_eV": 0.0, "absorption_of_a_small_sphere_in_water_um2_per_um3": {"400 to 700 nm": 9.7, "700 to 1350 nm": 2.2}, "mean_interband_ε2_from_800_to_2500_nm": 0.6}, "ground_state": {"method": "r²SCAN+rVV10", "program": "dft", "energy_above_hull_meV_per_atom": 0, "magnetic_order": "none"}, "notes_on_the_results": {"notes": ["With the transitions between bands, the lowest plasmon lies at 0.87 eV, where the mean ε₁ rises through zero and ε₂, with the free electrons' part, is 1.3.", "Up to 8 eV, the mean ε₂ of the transitions between bands has local peaks of 7.7 at 2.0 eV, 11 at 4.3 eV and 10 at 6.2 eV. It is already over 1 at 0.3 eV, the lowest energy that is looked at, so no onset is given. But it falls under 1 higher up. Counting only energies below 5 eV, it stays there longest from 0.32 eV, and that stretch ends at 1.34 eV. It stays under 1 from the plasmon up to 1.34 eV, which is a clear window of 0.46 eV.", "Between 0.5 and 5 eV, a small sphere of it in water absorbs with its most prominent peak at 0.77 eV, where its cross-section for each volume is 44 μm² per μm³ and ε is −3.3 + 1.8i. The sphere's plasmon needs ε₁ near −3.5 and a small ε₂."]}, "run_times": {"this_property": ["r²SCAN+rVV10 single point with independent-particle optics (12 atoms, 192 k-points, 48-point k-mesh for the optics, 248 bands, k·p interpolation between the k-points): 92 s on 16 vCPUs (Intel Xeon)."]}}